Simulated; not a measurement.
{"formula": "Sr4Hf3SnO12", "space_group": "P-1", "property": "point defect", "of": {"defect": "Sn vacancy"}, "method": {"name": "r²SCAN supercell at one k-point, searched from several starting structures in PBEsol, corrected for its size, and set against HSE06's band edges", "program": "VASP 6.6.1, with our DFT code for the band edges and the permittivity, our DFT code for the search for higher spins, and pydefect 0.10.1 for the correction", "known_error": "This sort of defect wasn't checked systematically, but donors' levels deeper than 0.1 eV were 0.4 eV from measured ones on average, and anion vacancies' 0.6 eV, and localised holes were up to 0.8 eV too deep; formation energies were 0.5 eV off for Schottky and Frenkel pairs, nearly all in halides, and a like calculation of neutral oxygen vacancies was 0.8 eV off."}, "notes": ["Charges from +4 to −4 were calculated, in a supercell of 80 atoms whose images lie 11.5 Å apart. There, at one mean-value k-point, away from Γ, VASP relaxed 78 defect structures with PBEsol, and then, with r²SCAN, the best at each charge that the defect held. A relaxation stops, often at its first step in the second functional, once it is predicted to gain under 4 meV more in the first or 8 meV in the second, and that gain is counted. One that runs out of steps may have up to 50 meV left. The size correction (after Kumagai and Oba) uses a static permittivity of 23 to 28 by axis.", "The remaining notes are on the crystal's structure and ground state.", "The gap in r²SCAN is typically 20 to 30% too narrow, by our tests."], "caution": "Some of these results are doubtful; see the notes after them.", "structure": {"cell": {"a": 5.757, "b": 5.779, "c": 8.146, "alpha": 90.03, "beta": 90.02, "gamma": 90.03}, "sites": [["Sr", "2i", 0.0061, 0.5249, 0.2511], ["Sr", "2i", 0.4955, 0.0256, 0.2514], ["Hf", "1a", 0, 0, 0], ["Hf", "1b", 0, 0, 0.5], ["Hf", "1e", 0.5, 0.5, 0], ["Sn", "1h", 0.5, 0.5, 0.5], ["O", "2i", 0.0668, 0.0145, 0.7498], ["O", "2i", 0.215, 0.285, 0.035], ["O", "2i", 0.2227, 0.2787, 0.4638], ["O", "2i", 0.2792, 0.7775, 0.4647], ["O", "2i", 0.2851, 0.7848, 0.0346], ["O", "2i", 0.4323, 0.5134, 0.749]], "relaxed_in": "r²SCAN", "starting_structure": "a guess, made by putting other elements into another crystal's structure, and relaxing or resizing it with learned potentials"}, "values": {"host_band_gap_eV": 5.93, "stable_charges": null, "transition_levels": [{"charges": "+4/+3", "above_valence_band_eV": 1.29, "below_conduction_band_eV": 4.63}, {"charges": "+3/+2", "above_valence_band_eV": null, "below_conduction_band_eV": null}, {"charges": "+2/0", "above_valence_band_eV": null, "below_conduction_band_eV": null}, {"charges": "0/-3", "above_valence_band_eV": 1.66, "below_conduction_band_eV": 4.27}, {"charges": "-3/-4", "above_valence_band_eV": 1.87, "below_conduction_band_eV": 4.06, "kind": "hole localised at the defect"}], "formation_energy_with_fermi_level_at_valence_band_top_eV": {"+4": null, "+3": 2.75, "+2": null, "0": 6.74, "-1": 8.66, "-2": 10.71, "-3": 11.71, "-4": 13.58}, "formation_energy_with_fermi_level_in_mid_gap_eV": 1.73, "growth_for_these_energies": {"favours_the_defect": "most", "chemical_potentials_from_elements_at_0_K_eV": {"Sn": -4.36}, "in_equilibrium_with": ["O₂ gas at 1000 K and 1 bar", "solid SrHfO₃ from the Materials Project", "solid Sr₂SnO₄ from the Materials Project"]}, "opposite_growth": {"chemical_potentials_from_elements_at_0_K_eV": {"Sn": 0.0}, "in_equilibrium_with": ["elemental Sn"], "adds_to_formation_energy_eV": 4.36}, "unpaired_electrons": {"+4": 2, "+3": 1, "+2": 0, "0": 0, "-3": 1, "-4": 0}, "capture_of_a_carrier": {"charge_before": 0, "captures": "electron", "zero_phonon_line_eV": 4.01, "relaxation_energy_eV": 3.32, "mean_phonon_energy_meV": 47, "huang_rhys_factor": 71.3, "classical_barrier_to_nonradiative_capture_eV": 0.04, "emission_peak_if_radiative_eV": null, "emission_width_at_300_K_eV": null}}, "ground_state": {"method": "r²SCAN", "program": "our DFT code", "energy_above_hull_meV_per_atom": 0, "magnetic_order": "none"}, "notes_on_the_results": {"notes": ["Aligned by the mean electrostatic potential, HSE06's valence-band top lies 0.75 eV below r²SCAN's, and its conduction-band bottom 0.25 eV above r²SCAN's, whose gap is 4.93 eV with the supercell's settings. These values leave out spin–orbit coupling, which hardly changes the ground state's gap. Unless it is said below, a deep level stays put while those edges move, so its depth changes by that edge's shift.", "The level (0/−3) takes more than one electron at once (negative U), and there the charge −1 lies 0.26 eV higher and −2 lies 0.66 eV higher. At the level (−3/−4) the hole is localised on a single O (one with 1 Hf and 4 Sr neighbours). Its energy is taken from the orbital that it empties, in the distorted cell with that orbital filled, since r²SCAN would spread it out, and moves with the valence-band top from r²SCAN to HSE06.", "At a charge of −4, its 6 nearest O (at first 2.07 Å away) move about 0.2 Å outwards. At a charge of 0, one O atom nearby moves 1.9 Å, and then has 2 O at 1.47 Å. At a charge of +3, with one unpaired electron and 89% of the atoms' spin on two O, one O atom nearby moves 1.8 Å, and then has 2 O at 1.47 to 1.52 Å, while one other O atom moves 1.7 Å, and 5 atoms have between them formed 3 O–O bonds of 1.36 to 1.52 Å. At a charge of +4, with two unpaired electrons and 82% of the atoms' spin on three O, one O atom nearby moves 1.9 Å, into the empty site, and then has 2 O at 1.44 Å, while one other O atom moves 1.8 Å, and 5 atoms have between them formed 3 O–O bonds of 1.31 to 1.45 Å. At a charge of −3 the defect has the localised hole. 71% of its orbital is on one O, with 12% on another O nearby. The first O's bond to Hf, of 1.94 Å, lengthens by 0.16 Å, and its 4 bonds to Sr, of 2.38 to 3.02 Å, change by between −0.09 and +0.29 Å. The O moves 0.23 Å relative to those neighbours.", "At a charge of +2 it or the atoms near it can rearrange, but the best such structure that was found misses being stable by 0.20 eV where it comes nearest: one O atom nearby moves 2.0 Å, into the empty site, and then has 2 O at 1.43 to 1.50 Å, while one other O atom moves 1.4 Å, and 4 atoms have between them formed 3 O–O bonds of 1.42 to 1.50 Å.", "Where a closed shell's last filled and first empty orbitals lay close in energy and were at least partly localised, our DFT code relaxed it in r²SCAN both without spin and as a triplet. For the charge of +4, where they lay 0.27 eV apart, the triplet was then relaxed in VASP too, and there it lies 0.78 eV lower than the closed shell, and so takes its place. No state with opposed spins and no net moment was sought.", "At a charge of 0 the defect can capture an electron from the conduction-band bottom, which frees 4.01 eV. The atoms then move, by 7.6 amu^½ Å in mass-weighted distance, and give 3.32 eV to phonons, so the emission peaks at 0.69 eV. Of that relaxation, 0.37 eV is the correction for the cell's size, mostly for the ions' polarisation beyond it. The motion and its forces are only those within the cell. By the forces that set off that motion, the phonons' mean energy is 47 meV, and so the Huang–Rhys factor is 71. That makes the band 0.93 eV wide at half its height in the cold, and 1.09 eV at 300 K. The two states' parabolas cross 0.04 eV up, which is the classical barrier to capture without light. Any error in HSE06's gap passes into these energies. This capture is at the level (0/−1), 1.92 eV above the valence-band top and 4.01 eV below the conduction-band bottom. That isn't among the levels above, since the state at a charge of −1 misses being stable by 0.26 eV where it comes nearest. In that state, with one unpaired electron and 53% of the atoms' spin on one O, one O atom nearby moves 1.5 Å, and then has 1 O at 1.39 Å. Stiff modes rule the phonons' mean energy, so the Huang–Rhys factor is a lower bound. By these energies so much of what the capture frees goes to phonons that it would hardly give light, so its peak and width are only for information. The electron is taken from its band's edge, though by this method it first traps itself in this crystal, by 0.69 eV, which would lower the zero-phonon line by as much. In our tests in GaN, this method's emission peaks were 0.15 to 0.9 eV too low.", "At a charge of −4 at least one starting structure didn't settle, or rearranged the whole cell, and is left out. At a charge of −2 or above, the vacancy's holes can bond the anions around it in many ways. So further starting structures brought those anions together, or moved one towards the empty site. The most promising new structures, if any, were also relaxed in r²SCAN, and count where it finds them clearly lower. A still lower one isn't ruled out.", "These further numbers aren't settled. A state at a charge of +1 isn't counted, since this method can't put a further, loosely held hole on the same footing as the trapped first one. If it is counted, then by r²SCAN's own states, at +4, +3, +2, +1, 0, −1, −2, −3 and −4, without the trapped one, the metastable (+2/+1) lies 1.21 eV above the valence-band top, and (+3/0) lies 1.33 eV above the valence-band top.", "The closed shell at a charge of +2 came out unstable beside a stable open one, from whose structure it wasn't started. So a lower form or spin of it may have been missed, and its energy and levels aren't settled. With the Fermi level at the conduction-band bottom, Hf on Sn's site and a distant vacancy of Hf together may cost less, so there this vacancy may turn into such a pair. By this method a hole also traps itself in the perfect crystal, by 0.52 eV, so no more than the rest of its depth binds it to the defect. A charge of +1 may be stable too, since there is only a bound on its energy.", "These numbers aren't settled, and are only for information. The charges that came out stable are +4, +3, 0, −3 and −4. With the Fermi level at the valence-band top, the formation energy came out at 4.28 eV at a charge of +2. Counted from the valence-band top, the runs put the level (+3/0) at 1.33 eV.", "O₂ is taken as no richer than at 1000 K and 1 bar, and all else is at 0 K. With the Fermi level less than 2.53 eV below the conduction-band bottom its energy is below zero, so it would form until it had pushed the Fermi level back.", "The size correction reaches 2.3 eV, so the energy at a charge of −4 is less sure. Each charge's spin was chosen at a k-point that splits degenerate levels, and in PBEsol unless another came close there or a triplet was run as above, so a higher one may be the true one. Only the nearest neighbours are listed, so longer bonds may be left out. HSE06 often makes so wide a gap too narrow, by a few tenths of an eV or, in the widest, by over 2 eV, so levels may lie further from one edge or both than is given, and one just inside the true gap may be missed. The edges' error also passes into the formation energies of charged states, and of those with a shallow or localised carrier.", "At one or more charges, the potentials at the distant atoms, on which the correction for the supercell's size is aligned, disagree among themselves. So that correction is unusually uncertain there, and the values that it's likeliest to spoil aren't given."]}, "run_times": {"this_property": ["Our DFT code, r²SCAN single point (20 atoms, 36 k-points): 15 s on 4 vCPUs (Intel Xeon).", "Our DFT code, HSE06 single point with band energies (20 atoms, 24 k-points, bands at 2 k-points): 1.9 min on 16 vCPUs (AMD EPYC).", "Our DFT code, r²SCAN single point with band energies (20 atoms, 64 k-points, bands at 4 k-points): 11 s on 16 vCPUs (AMD EPYC).", "Our DFT code, r²SCAN DFPT Γ-point phonons, permittivity and Born charges with their ground state (20 atoms, 36 k-points, further k-points of its own for the field's response): 65 s on 16 vCPUs (AMD EPYC).", "pydefect, finite-size charge corrections, 86 runs: 2 to 6 s each on 4 vCPUs, summing to 3.7 min.", "Our DFT code, r²SCAN relaxation of a supercell's atoms, to compare its spins, 2 runs (79 atoms, 1 k-point): 3.9 min (4 steps) and 41 min (spin-polarised, 18 steps) on 4 vCPUs (Intel Xeon).", "Its runs, timed or not, include those on the perfect crystal, and any on an element, but not those behind its hull of competing phases."]}}